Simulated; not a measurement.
{"formula": "Ta4Nb2In3C3", "space_group": "C2/c", "property": "electric field gradients and quadrupole couplings", "method": {"name": "r²SCAN", "program": "dft", "known_error": "In our tests on 74 crystals, 83 quadrupole couplings of various elements lay typically 10% from the measured ones, and within 25% four times in five, though small ones can be far off."}, "notes": ["The gradients are for atoms at rest. Vzz is the tensor's principal value of largest size. A coupling is the size of eQVzz/h, for the isotope's tabulated quadrupole moment Q (Stone, IAEA, INDC(NDS)-0833, 2021). A site's number counts its element's sites in the structure's order.", "Spin–orbit coupling is left out, which can move the gradients at and beside Ta and In. In our tests it moved some heavy elements' by next to nothing, and Bi's in Bi₂Se₃ by over half."], "caution": "Some of these results are doubtful; see the notes after them.", "values": {"sites": {"Ta1": {"Vzz_1e21_V_per_m2": 11.1, "asymmetry": 0.1, "isotope": "181Ta", "quadrupole_coupling_size_MHz": 848, "highest_NQR_line_MHz": 182}, "Ta2": {"Vzz_1e21_V_per_m2": 11.1, "asymmetry": 0.1, "isotope": "181Ta", "quadrupole_coupling_size_MHz": 848, "highest_NQR_line_MHz": 182}, "Nb": {"Vzz_1e21_V_per_m2": 4.12, "asymmetry": 0.11, "isotope": "93Nb", "quadrupole_coupling_size_MHz": 31.9, "highest_NQR_line_MHz": 5.31}, "In1": {"Vzz_1e21_V_per_m2": -20.2, "asymmetry": 0.04, "Vzz_axis": "at 38° to its shortest bond (to Nb)", "isotope": "115In", "quadrupole_coupling_size_MHz": 377, "highest_NQR_line_MHz": 62.9}, "In2": {"Vzz_1e21_V_per_m2": -20.2, "asymmetry": 0.04, "Vzz_axis": "at 37° to its shortest bond (to Nb)", "isotope": "115In", "quadrupole_coupling_size_MHz": 378, "highest_NQR_line_MHz": 62.9}, "C1": {"Vzz_1e21_V_per_m2": 0.29, "asymmetry": 0.44}, "C2": {"Vzz_1e21_V_per_m2": 0.17, "asymmetry": 0.82}}}, "structure": {"cell": {"a": 9.48, "b": 5.473, "c": 14.787, "beta": 102.33}, "sites": [["Ta", "8f", 0.1108, 0.0856, 0.0826], ["Ta", "8f", 0.2236, 0.0821, 0.4174], ["Nb", "8f", 0.0541, 0.4178, 0.9159], ["In", "4e", 0, 0.9185, 0.25], ["In", "8f", 0.1678, 0.4157, 0.2506], ["C", "4c", 0.25, 0.25, 0], ["C", "8f", 0.0846, 0.2465, 0.5]], "relaxed_in": "r²SCAN", "starting_structure": "a calculated one from the Open Quantum Materials Database"}, "ground_state": {"method": "r²SCAN", "program": "dft", "energy_above_hull_meV_per_atom": 35, "magnetic_order": "none"}, "notes_on_the_results": {"notes": ["By Löwdin's projections, In1's p orbital along the axis of Vzz holds 1.00 electrons, and the two across it 0.66 each on average; In2's p orbital along the axis of Vzz holds 1.00 electrons, and the two across it 0.66 each on average. These counts move charge from anions to cations, so they compare only between sites with like neighbours, and to about 0.03 electron. In our tests such counts followed large changes of a gradient, but not always those of about 10%.", "At Ta1, Ta2, Nb, C1 and C2, a coarser mesh of k-points may change the gradient by up to a quarter, or by 0.04 × 10²¹ V/m² where it is small.", "Where the asymmetry is near 1, Vzz's sign and axis say little."]}, "run_times": {"this_property": ["r²SCAN single point with electric field gradients, 2 runs (24 atoms): 24 s (243 k-points) and 60 s (576 k-points) on 16 vCPUs (Intel Xeon).", "r²SCAN single point (24 atoms, 243 k-points): 15 s on 16 vCPUs (AMD EPYC).", "Together these used 26 vCPU-minutes."]}}